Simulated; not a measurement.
{"film": "amorphous In–Ga–Zn oxide (In:Ga:Zn = 2:1:2)", "defect": "an oxygen vacancy", "method": "Plane-wave PAW DFT in VASP 6.6.1, with the potentials In_d, Ga_d_GW, Zn, O and H, at 450 eV, in a periodic amorphous cell of about 72 metal atoms, made self-consistent at the one k-point (¼, ¼, ¼). Each run begins with a rough one in PBEsol, which in a charged cell gives a BRMIX warning, as it starts from neutral atoms. Every run is a single point at a structure that r²SCAN relaxed in our DFT code, in a cell that a learned potential had quenched. A defect's structure is a minimum from a search about one site. It needn't be the lowest there, nor its charge the stable one. The cell has one defect for about 100 O, and a uniform background cancels any charge. Its O are matched to the perfect film's by the least movement, which also names any vacant site, and a distance from the defect is from the nearest of that site and its H. r²SCAN and LAK are meta-GGAs, and HSE06 is a screened hybrid. A shift is a core electron's binding energy, as XPS sees it, less its element's mean in the perfect cell. An initial-state shift has no hole, and is that of the depth of r²SCAN's 1s level, for the metals too. A shift with the hole comes from the cost in total energy of taking an electron from one atom's O 1s, In 3d, Ga 2p or Zn 2p shell and out of the cell, while the valence electrons relax, without spin, and the atoms and the other core electrons are held. That cost less the 1s level's depth is set against its mean over eight O, or two atoms of that metal, drawn at random from the perfect cell, and the difference is added to the initial-state shift. A defect's cell is aligned with the perfect one on the levels of the half of the atoms that lie furthest from the defect. The atoms described are any hydroxyl's O, the nearest metal to any H on metal and, where electrons are trapped, the nearby metal or pair of metals whose spheres gain most s electrons in r²SCAN. Beside an H, those must also match the metals that hold the electrons in our DFT code. If that leaves no O or no metal, the most changed one is added, which is that within 4 Å whose 1s level the defect moves most, up or down. In, Ga and Zn count as bonded to O within 2.65, 2.35 and 2.5 Å, and to H within 2.45, 2.2 and 2.25, and H to O within 1.3.", "film's_making": "The film is modelled by 7 cubic, periodic and stoichiometric cells of 161 atoms, with no surface and no hydrogen of their own. A learned potential cooled each from a melt, at 10 K/ps from 1,900 to 700 K, at no pressure. 1 more of this film's cells was dropped for beginning to crystallise. r²SCAN relaxed the cells to zero pressure, though a cube keeps a shear stress of about 1 GPa, and aged them: it put a vacancy (neutral, and +2) or a proton at each O, or a hydride beside each metal atom, relaxed, undid that and relaxed again, and kept any form that was over 0.04 eV lower with no O–O or metal–metal bond. A wider search can still find lower ones. A sputtered or ALD film isn't made so, and its structure may differ.", "known_errors": "An initial-state shift can have the wrong sign beside a defect: in our first 450 or so defects, r²SCAN's hole added 0.4 to 1.0 eV at a hydroxyl, and took 0.3 to 1.0 eV from a metal with trapped electrons, 0.2 ± 0.1 from a hydride's metal and 0.1 ± 0.2 from an O beside a vacancy. Beside a charged defect that was alone, with no free carriers, the shifts would be roughly 0.2 eV higher for each positive charge and lower for each negative one, which can be 100% of them, and that isn't added. The few drawn atoms leave the zero of the shifts with a hole unsure by about 0.04 eV, or 8% of a shift of 0.5 eV. In five defects' cells, a cutoff of 600 eV or four k-points moved r²SCAN's shifts by at most 0.01 eV, or 2% of their mean size. Between gases, such shifts were within about 5% of those of PySCF with all electrons, though each metal had only two or three gases. No larger cell was tried, and no second code has repeated a film.", "lab_check": "Against hydroxyls' measured O 1s shifts in eight crystalline hydroxides and oxyhydroxides, r²SCAN's were 14% (0.16 eV) off on average, mostly too small, which passes our bar of 25%. LAK's and HSE06's were 12% off. In amorphous InGaZnO₄, ZnGa₂O₄ and ZnAl₂O₄, seven separations of O 1s from a metal's line, less the same in that metal's own oxide, were 92% (0.23 eV) off in r²SCAN, which misses that bar, though the sources themselves scatter by 0.1 to 0.3 eV. The shifts of metal–metal bonds in GaSe and InSe had the right sign and were 33% too small, but are too few for a test. No shift at a vacancy or a hydride was checked.", "series": "XPS shifts: oxygen vacancies in amorphous In–Ga–Zn oxide (In:Ga:Zn = 2:1:2)", "cell": {"name": "cell 7, site 105", "atoms_with_no_defect": "In28 Ga14 Zn28 O91", "side_Å": 12.69, "film's_density_g/cm³": 6.03}, "charge": "0", "metals_about_the_vacant_site_in_the_perfect_film": "In2Zn", "atoms_within_4_Å_of_the_defect_or_described_below,_by_their_numbers_in_this_cell,_xyz_in_Å": "the vacant site: 0.00 0.00 0.00; In 3: -1.25 -0.73 -1.21; Zn 42: -1.43 -0.01 1.82; O 145: 1.49 1.90 -0.30; Zn 54: -0.30 2.48 -0.75; O 102: -1.82 1.40 -1.37; In 0: 2.70 0.11 -0.38; O 157: 1.98 -1.95 0.47; O 151: -0.14 -0.89 2.85; Zn 45: 0.76 -2.33 2.08; O 153: -3.10 -0.37 1.01; O 127: -1.59 1.80 2.31; O 84: 0.34 -2.66 -2.05; O 80: -0.40 -0.37 -3.36; O 123: 2.52 -0.35 -2.38; Ga 36: 1.15 -1.33 -3.07; Ga 39: 1.14 -3.52 -0.60; O 125: 3.38 1.11 1.43; Ga 33: 2.50 2.77 1.11; Zn 59: -0.63 3.38 1.84; O 144: 0.02 -3.78 0.95; In 23: -3.75 1.00 -0.53; O 154: -3.37 -1.21 -1.66", "about_this_form": ["In r²SCAN this form's highest filled level lies over the conduction edge or within 0.3 eV of it, so in a larger cell the band may take its electrons."], "atoms": [{"line": "O 1s of atom 127", "is": "the most changed O within 4 Å", "neighbours_(and_how_many_O_each_metal_has)": "Ga at 1.84 Å (4 O), Zn at 1.87 Å (3 O), Zn at 1.91 Å (4 O)", "from_the_defect_Å": 3.33, "in_the_perfect_film": "Ga at 1.90 Å (4 O), Zn at 1.96 Å (4 O), Zn at 2.02 Å (4 O), In at 2.42 Å (5 O)", "moved_from_there_Å": 0.55, "initial-state_shift_in_r²SCAN_eV": -0.44, "of_which_the_change_from_the_perfect_film_eV": -0.82, "shift_with_the_hole_eV": {"r²SCAN": -0.28, "LAK": -0.32, "HSE06": -0.34}}, {"line": "In 3d of atom 3", "is": "a metal with a share of the trapped electrons", "neighbours": "O at 2.21, 2.22, 2.34 and 2.64 Å; nearest metal Ga at 3.09 Å", "from_the_defect_Å": 1.89, "in_the_perfect_film": "O at 2.05, 2.09, 2.15, 2.25, 2.40 and 2.48 Å; nearest metal Ga at 3.10 Å", "moved_from_there_Å": 0.22, "s_electrons_gained_in_r²SCAN": 0.26, "initial-state_shift_in_r²SCAN_eV": 0.12, "of_which_the_change_from_the_perfect_film_eV": -0.02, "shift_with_the_hole_eV": {"r²SCAN": -0.72, "LAK": -0.72, "HSE06": -0.86}}], "other_atoms_within_4_Å": {"columns": "the atom (and its neighbours), its distance from the defect in Å, its initial-state shift in r²SCAN, and the change in that from the perfect film, in eV", "rows": ["Zn 42 (3 O, was 4 O) 2.31 0.21 0.28", "O 145 (InGaZn, was In2GaZn) 2.43 -0.15 -0.20", "Zn 54 (4 O) 2.61 0.22 -0.04", "O 102 (In2Zn2) 2.67 -0.13 0.03", "In 0 (6 O, was 5 O) 2.72 0.39 0.08", "O 157 (InGa2Zn) 2.82 0.68 0.13", "O 151 (InZn2) 2.99 0.21 -0.03", "Zn 45 (4 O) 3.21 0.16 0.01", "O 153 (InGaZn, was In2GaZn) 3.29 -0.04 -0.37", "O 84 (In2Ga2) 3.38 0.54 -0.25", "O 80 (InGaZn2) 3.41 0.15 -0.26", "O 123 (In2Ga) 3.48 0.34 -0.07", "Ga 36 (4 O) 3.53 -0.12 -0.21", "Ga 39 (5 O) 3.75 0.16 0.02", "O 125 (In2GaZn) 3.84 0.30 -0.18", "Ga 33 (5 O) 3.89 -0.30 -0.15", "Zn 59 (4 O) 3.90 -0.32 -0.34", "O 144 (Ga2Zn2) 3.90 0.42 0.07", "In 23 (6 O, was 5 O) 3.92 -0.19 -0.34", "O 154 (In2Zn2, was InZn2) 3.95 -0.32 0.18"]}, "initial-state_shifts_in_r²SCAN_of_the_cell's_90_O": {"mean_change_from_the_perfect_film_of_the_12_within_4_Å_eV": -0.15, "greatest_eV": {"here": 0.79, "at_the_same_sites_in_the_perfect_film": 0.9}, "number_over_+0.8_eV": {"here": 0, "at_the_same_sites_in_the_perfect_film": 1}}, "mean_seconds_for_one_hole_on_16_vCPUs,_with_the_last_two_starting_from_r²SCAN's_orbitals": {"the start in PBEsol": 200, "r²SCAN": 362, "LAK": 554, "HSE06": 2328}, "run_times": ["r²SCAN ground state, with core levels and field gradients, in VASP, 2 runs (160 to 161 atoms): 462 to 686 s each on 16 vCPUs (AMD EPYC, Intel Xeon).", "single points with a core hole in r²SCAN, then LAK, then HSE06, in VASP, 2 runs (160 atoms): 3,321 to 3,571 s each on 16 vCPUs (AMD EPYC, Intel Xeon).", "LAK ground state, with core levels and field gradients, in VASP (160 atoms): 1,085 s on 16 vCPUs (Intel Xeon).", "HSE06 ground state, with core levels and field gradients, in VASP (160 atoms): 2,784 s on 16 vCPUs (AMD EPYC)."]}